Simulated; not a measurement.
{"formula": "ZnAl2O4", "space_group": "Fd-3m", "property": "barrier to an ion's migration", "of": {"ion": "O", "charge": -2, "mechanism": "vacancy", "path": "the easiest"}, "method": {"name": "HSE06 in a supercell, on paths from nudged elastic bands in the learned potential PET-MAD", "program": "The DFT code, with UPET 0.3.1 and ASE 3.30 for the paths", "known_error": "In our tests on 21 barriers of charged defects in insulators, nearly all of them vacancies, HSE06 missed the measured one by 0.16 eV on average and was too low in 17, where r²SCAN missed by 0.13 eV."}, "notes": ["The barrier is the least energy, above the lowest form of one isolated vacancy, at which the hops that were found join into an endless path. The energy to make the vacancy, its binding to other defects, and zero-point motion are left out.", "The supercell has 56 atoms and repeats every 8.1 Å, with the crystal's lattice held. The vacancy is made by removing O²⁻, against a uniform background charge, so no polaron goes with it. The lattice is r²SCAN's, and HSE06's own could give another barrier. The potential has no notion of charge, so its own energies may be those of another charge.", "The potential's own values come from structures that the learned potential PET-MAD relaxed and DFT didn't. The potential was trained on r²SCAN, and has no notion of charge.", "HSE06 samples the supercell's whole zone with one special k-point.", "Within one search, any second potential only recalculates the energies, with no atom moved, and its figures aren't given here.", "Fixed settings of the search for hops, unless a run says otherwise: BFGS relaxes the defect's forms to 0.015 eV/Å or for 150 steps, whichever comes first. A band starts with 5 to 9 images between its ends, and has springs of 1 eV/Å² and the improved tangent. FIRE moves it to 0.3 eV/Å or for 25 steps, and then, with its top image climbing and looser limits for the others, to 0.04 eV/Å or for 80 steps. A band that passes a resting place is split there. A top image that hasn't settled is then moved on its own, by BFGS. A hop is given up if its ends relax to other places, if over 0.12 eV/Å is left on its top image, or if an atom jumps over 2.2 Å between images. In a larger cell BFGS relaxes each form and saddle to 0.01 eV/Å or for 110 steps, with a saddle kept from moving along its band. Any band still running 120 minutes into the search is stopped, and so is any relaxation at 180 minutes.", "Fixed settings of DFT's correction of a hop: it takes up to 10 quasi-Newton steps, which start from the potential's force constants and move no atom over 0.2 Å. They end once the next is predicted to change the energy by under 0.02 eV, or 0.06 after the last that is allowed, and that change is added. A saddle whose first forces reach 0.15 eV/Å (rms) is also tested by a step off it, if any step is left. HSE06 takes its own such steps after the semilocal functional's, from that one's geometry and force constants wherever it has settled the cell.", "The remaining notes are on the crystal's structure and ground state.", "The gap in r²SCAN is typically 20 to 30% too narrow, by our tests."], "caution": "Some of these results are doubtful; see the notes after them.", "structure": {"origin_choice": 2, "cell": {"a": 8.079}, "sites": [["Zn", "8a", 0.125, 0.125, 0.125], ["Al", "16d", 0.5, 0.5, 0.5], ["O", "32e", 0.2641, 0.2641, 0.2641]], "relaxed_in": "r²SCAN", "starting_structure": "a measured one from the Crystallography Open Database"}, "values": {"barrier_eV": 1.45, "path_crosses_the_crystal": "in all three directions", "hops_calculated_in_DFT": [{"between": "two O sites", "length_Å": 2.87, "saddle_above_the_lowest_form_eV": 1.45}], "neighbours_of_the_moving_ion": {"at_the_limiting_saddle": "1 Al at 1.76 Å and 2 Zn at 2.03 Å", "nearest_other_atom_there": "O at 2.54 Å", "nearest_Al_there_had_they_not_moved": "1.62 Å", "nearest_Al_when_it_is_on_its_lattice_site": "3 at 1.91 Å"}, "by_the_learned_potential_alone": {"barrier_without_size_correction_eV": null, "energies_along_the_limiting_hop_without_size_correction_eV": [0.0, 0.86, 2.54, 3.74, 2.76, 0.95, 0.0], "limiting_hop_bows_by_Å": 0.4}}, "ground_state": {"method": "r²SCAN", "program": "dft", "energy_above_hull_meV_per_atom": 0, "magnetic_order": "none"}, "notes_on_the_results": {"notes": ["The barrier isn't corrected for the strain between the defect and its periodic copies, which is often worth 0.1 eV. The potential's correction, from a cell of 224 atoms (14.0 Å), wasn't applied, since the potential is too far from HSE06 here. By a sum over point charges, the charge's interaction with its copies makes the barrier too high by about 0.8 eV divided by the static permittivity, which wasn't calculated.", "For comparison, r²SCAN by the DFT code puts the limiting saddle 1.44 eV above the same form of the vacancy, in the same supercell, where HSE06 has 1.45.", "On the vacancy and the saddle as r²SCAN had relaxed them, HSE06 found forces of 0.08 and 0.08 eV/Å (rms), so small that the gain from relaxing was only estimated.", "The potential's own barrier has no value, since the top of a hop that may decide the barrier changes from 3.74 to 1.06 eV between supercells of 56 and 224 atoms. Taken as they stand, its energies give 3.74 eV in this supercell. The potential's own barrier is rough, as any over 3 eV is, since a potential learns few cells that are so squeezed.", "The search follows a limited number of forms and hops, and can miss a lower path. Of 4 candidate hops, 3 were followed to a saddle."]}, "run_times": {"this_property": ["HSE06 single point, 3 runs: from 5 s (14 atoms, 3×3×3 k-mesh) to 19 s (55 atoms, 1 k-point, charged cell) on 16 vCPUs (AMD EPYC), summing to 35 s.", "r²SCAN single point, 16 runs: from 5 s to 6 s (both of those: 55 atoms, 1 k-point, charged cell) on 4 vCPUs (AMD EPYC), summing to 83 s.", "The learned potential PET-MAD, relaxations and nudged elastic bands for a vacancy's hops (55 atoms, at least 3 paths, minima and saddles relaxed again with 223 atoms): 2.5 min on 16 vCPUs (AMD EPYC).", "The learned potential PET-MAD, finite-difference Hessian to precondition DFT's steps, 2 runs (55 atoms): 33 s each on 4 vCPUs (Intel Xeon).", "Together these used 60 vCPU-minutes."]}}